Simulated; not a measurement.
{"formula": "MoTe2", "space_group": "P6_3/mmc", "property": "a dopant's or impurity's charge states, levels and formation energy", "of": {"defect": "interstitial Co"}, "series": ["Guests between the atoms in MoTe2 (P6_3/mmc)", "Co between the atoms in different crystals"], "results": {"r²SCAN+rVV10": {"method": {"name": "r²SCAN+rVV10 supercell at one k-point, searched from several starting structures in PBEsol, corrected for its size, and set against HSE06's band edges, with the energies of the states that are stable or nearly so from a larger supercell of 114 atoms at four k-points", "program": "VASP 6.6.1 for the supercells and the alignment of the band edges, and our DFT code for the host's permittivities, gap in HSE06 and competing phases, with our own scripts for the search, the relaxations and the size correction", "known_error": "As it's run here, against 10 measured levels of interstitials (all in Si or Ge), this method was 0.08 eV off on average, or 7% of the gap (18% at worst), where guessing mid-gap is 27% off. Any that it didn't find in the gap (2) count as at its edge. That passed our mark. The tests of the method as it's run here weren't blind: the calculation, and our rules for which values count, were refined after results on those cases had been seen, though nothing was fitted to them. Formation energies were checked only for 8 interstitial 3d metals in Si, and were 0.43 eV (16%) from measured ones on average, and mostly too low.", "formation_energies": "They are VASP's, all lowered by 0.03 eV, which is our DFT code's difference from it on single points at a charge of 0, each with its own elements. That is because VASP's PAW files here are lighter."}, "values": {"host_band_gap_in_HSE06_eV": 1.19, "stable_charges": [1, 0, -1], "transition_levels": [{"charges": "+1/0", "above_valence_band_eV": 0.4, "below_conduction_band_eV": 0.79}, {"charges": "0/-1", "above_valence_band_eV": 0.79, "below_conduction_band_eV": 0.4}], "formation_energy_with_fermi_level_at_valence_band_top_eV": {"+2": 1.23, "+1": 1.03, "0": 1.43, "-1": 2.22}, "formation_energy_with_fermi_level_in_mid_gap_eV": 1.43, "growth_for_these_energies": {"favours_the_defect": "most", "chemical_potentials_from_elements_at_0_K_eV": {"Co": 0.0}, "in_equilibrium_with": ["elemental Co"]}, "unpaired_electrons": {"+1": null, "0": 1, "-1": 0}, "capture_of_a_carrier": {"check_of_the_relaxation_energy": {"method": "r²SCAN+rVV10 in VASP, on its own structures, corrected for each cell's size", "in_the_first_supercell_at_one_k_point_eV": 0.09, "in_114_atoms_with_four_k_points_eV": 0.1}, "charge_before": -1, "captures": "hole", "zero_phonon_line_eV": 0.79, "relaxation_energy_eV": 0.09, "mean_phonon_energy_meV": 20, "huang_rhys_factor": 4.6, "classical_barrier_to_nonradiative_capture_eV": 1.32, "emission_peak_if_radiative_eV": 0.69, "emission_width_at_300_K_eV": 0.17}}, "bader_charges": {"method": "Bader's partition of r²SCAN+rVV10's density in our DFT code, on VASP's structures and spins, in units of e. They are usually much smaller than formal charges.", "by_the_cell's_charge": {"+1": {"guest": -0.03, "nearest_neighbours": [{"element": "Mo", "count": 3, "mean_charge": 0.68, "in_the_perfect_crystal": 0.68}, {"element": "Te", "count": 6, "mean_charge": -0.26, "in_the_perfect_crystal": -0.34}]}, "0": {"guest": -0.08, "nearest_neighbours": [{"element": "Mo", "count": 3, "mean_charge": 0.67, "in_the_perfect_crystal": 0.68}, {"element": "Te", "count": 3, "mean_charge": -0.3, "in_the_perfect_crystal": -0.34}]}, "−1": {"guest": -0.19, "nearest_neighbours": [{"element": "Mo", "count": 3, "mean_charge": 0.67, "in_the_perfect_crystal": 0.68}, {"element": "Te", "count": 3, "mean_charge": -0.32, "in_the_perfect_crystal": -0.34}]}}}, "second_code": {"method": "Our DFT code repeated the stable states in r²SCAN+rVV10 as single points on VASP's structures and spins, with its own PAW files and its own energies of the elements. It then searched each for a lower electronic state, with the spin free and the atoms held. The structures, the band edges, any change in a larger supercell and any hydrogen-like estimate are taken from the first calculation, so those aren't checked.", "levels_above_valence_band": {"(+1/0)": {"VASP_eV": 0.4, "dft_eV": 0.42, "difference_as_percent_of_the_gap": 1.8}, "(0/−1)": {"VASP_eV": 0.79, "dft_eV": 0.81, "difference_as_percent_of_the_gap": 2.2}}, "formation_energy_from_the_elements_in_mid_gap": {"VASP_eV": 1.46, "dft_eV": 1.43, "difference_as_percent": -1.9}, "search_by_charge": {"+1": "It found no state more than 0.05 eV lower.", "0": "It found no state more than 0.05 eV lower.", "−1": "It found no state more than 0.05 eV lower."}}, "g0w0": {"method": "Our DFT code ran G₀W₀ from r²SCAN, without spin–orbit coupling, on the host's own cell, with a k-mesh of 5×5×2, and on the defect's closed shells, with the supercell's 54 sites and one k-point. A closed shell's quasiparticle gives the level with the atoms held, and our own code corrects that for the cell's size, taking its charge as a point. It also adds the change that treating the layers as dielectric slabs makes to r²SCAN+rVV10's level in that cell. VASP's energy of the relaxation that follows is added where an electron leaves, and subtracted where one arrives. A level that takes several electrons at once is the mean of its steps. These levels weren't converged in the cell's size or checked against measurements, and a d or f level can depend strongly on the functional from which G₀W₀ starts.", "host's_gap_eV": 1.09, "levels": {"(0/−1)": {"r²SCAN+rVV10's_level_as_percent_of_HSE06's_gap": 66, "G₀W₀'s_level_above_its_valence_band_eV": 0.68, "as_percent_of_its_gap": 62, "steps": [{"from_charge": -1, "to_charge": 0, "G₀W₀'s_level_with_the_atoms_held_eV": 0.56, "r²SCAN+rVV10's_relaxation_energy_eV": 0.09, "change_in_a_larger_supercell_eV": 0.02}]}}}}, "HSE06": {"method": {"name": "HSE06 supercell at one k-point, with the atoms relaxed from where r²SCAN+rVV10 left them after a search in PBEsol, and also from where the other hybrid did, and corrected for its size, with r²SCAN+rVV10's changes of energy in a larger supercell of 114 atoms at four k-points", "program": "Our DFT code, after the semilocal runs in VASP 6.6.1, with our own scripts for the search, the relaxations and the size correction", "known_error": "As it's run here, against 9 measured levels of interstitials (all in Si or Ge), this method was 0.13 eV off on average, or 12% of the gap (28% at worst), where guessing mid-gap is 26% off. Any that it didn't find in the gap (2) count as at its edge. That missed our pass mark, since it lacked over a fifth of the levels. It gave no value for 1 more. The tests of the method as it's run here weren't blind: the calculation, and our rules for which values count, were refined after results on those cases had been seen, though nothing was fitted to them."}, "values": {"host_band_gap_eV": 1.21, "stable_charges": [1, 0, -1], "transition_levels": [{"charges": "+1/0", "above_valence_band_eV": 0.38, "below_conduction_band_eV": 0.83}, {"charges": "0/-1", "above_valence_band_eV": 1.02, "below_conduction_band_eV": 0.19}], "capture_of_a_carrier": {"check_of_the_relaxation_energy": {"method": "r²SCAN+rVV10 in VASP, on its own structures, corrected for each cell's size", "in_the_first_supercell_at_one_k_point_eV": 0.11, "in_114_atoms_with_four_k_points_eV": 0.08}, "charge_before": 1, "captures": "electron", "zero_phonon_line_eV": 0.83, "relaxation_energy_eV": 0.07, "mean_phonon_energy_meV": null, "huang_rhys_factor": null, "classical_barrier_to_nonradiative_capture_eV": null, "emission_peak_if_radiative_eV": 0.76, "emission_width_at_300_K_eV": 0.14}}}, "DD-RSH-CAM": {"method": {"name": "DD-RSH-CAM supercell at one k-point, with the atoms relaxed from where r²SCAN+rVV10 left them after a search in PBEsol, and also from where the other hybrid did, and corrected for its size, with r²SCAN+rVV10's changes of energy in a larger supercell of 114 atoms at four k-points", "program": "Our DFT code, after the semilocal runs in VASP 6.6.1, with our own scripts for the search, the relaxations and the size correction", "known_error": "As it's run here, against 9 measured levels of interstitials (all in Si or Ge), this method was 0.23 eV off on average, or 20% of the gap (54% at worst), and mostly too high, where guessing mid-gap is 26% off. Any that it didn't find in the gap (2) count as at its edge. That missed our pass mark, since it lacked over a fifth of the levels. It gave no value for 1 more. The tests of the method as it's run here weren't blind: the calculation, and our rules for which values count, were refined after results on those cases had been seen, though nothing was fitted to them."}, "values": {"host_band_gap_eV": 1.14, "stable_charges": [1, 0, -1], "transition_levels": [{"charges": "+1/0", "above_valence_band_eV": 0.44, "below_conduction_band_eV": 0.7}, {"charges": "0/-1", "above_valence_band_eV": 0.76, "below_conduction_band_eV": 0.38}], "capture_of_a_carrier": {"charge_before": 1, "captures": "electron", "zero_phonon_line_eV": 0.7, "relaxation_energy_eV": 0.07, "mean_phonon_energy_meV": null, "huang_rhys_factor": null, "classical_barrier_to_nonradiative_capture_eV": null, "emission_peak_if_radiative_eV": 0.63, "emission_width_at_300_K_eV": 0.14}}}}, "formation_energy_from_the_elements_in_mid_gap": {"about": "The guest comes from its element at 0 K, and any atom that it replaces returns to its own, so no compound limits their chemical potentials. The Fermi level is in the middle of HSE06's gap, and each method has its own lowest charge there. The elements have r²SCAN's structures and magnetic orders in each method, but for weak moments and moves worth under 0.05 eV, and any change that r²SCAN found in a larger supercell is added in each. Unless it's noted otherwise, the r²SCAN and rev-vdW-DF2 values are VASP's, shifted by our DFT code's difference from it on single points in r²SCAN. The HSE06 value comes from the same code and supercells as its levels, with no dispersion forces. The rev-vdW-DF2 value comes from single points in VASP on r²SCAN's structures and spins, at each charge within 0.5 eV of the lowest in r²SCAN. HSE06's and rev-vdW-DF2's formation energies haven't been checked against measurements. HSE06's value rests on elemental Co, and a hybrid is poorly suited to a magnetic metal.", "r²SCAN+rVV10": {"program": "VASP, shifted towards our DFT code", "charge": 0, "energy_eV": 1.43}, "HSE06": {"program": "our DFT code", "charge": 0, "energy_eV": 1.24, "by_charge_with_fermi_level_at_valence_band_top_eV": {"+1": 0.86, "0": 1.24, "−1": 2.26}}, "rev-vdW-DF2": {"program": "VASP, shifted towards our DFT code", "charge": 0, "energy_eV": 1.19}, "agreement": {"on_the_sign": "they agree", "spread_eV": 0.24, "spread_as_percent_of_the_mean_size": 19}}, "explaining_quantities": {"about": "These are for the first supercell, and the charges that came out stable, except those whose energy is only an estimate. Each functional relaxes from the last one's structure, and stops once it's predicted to gain under 8 meV more (16 in r²SCAN, after its first step), so distances may be a few hundredths of an Å off its own minimum, or still the last one's. One k-point can split bonds that should be equal, by as much as 6% for a soft centre in a narrow gap, and so a splitting of that size doesn't show a real distortion. A guest's move off its site may be false too. Orbitals are Kohn–Sham ones at the supercell's one k-point, which misses the band edges, and count from that functional's own valence-band top with no correction for the cell's charge, so they aren't transition levels. The nearest atoms needn't all be bonded.", "host_band_edges_on_r²SCAN+rVV10's_structure_with_the_mean_potentials_aligned": {"r²SCAN+rVV10": {"valence_band_top_eV": 0.0, "conduction_band_bottom_eV": 0.86}, "HSE06": {"valence_band_top_eV": -0.25, "conduction_band_bottom_eV": 0.94}}, "host_static_permittivity_in_r²SCAN_principal_values": [8.9, 20.4, 20.4], "r²SCAN+rVV10": {"moments_and_shares": "within VASP's atomic spheres", "by_charge": {"+1": {"is_settled": false, "nearest_atoms_Å": {"Mo": [2.36, 2.36, 2.36], "Te": [2.61, 2.61, 2.61, 2.76, 2.79, 2.81]}, "largest_move_of_a_host_atom_Å": 0.32, "the_cell's_moment_μB": 2, "moment_on_the_guest_μB": 1.21, "highest_filled_orbital": {"eV": -0.11, "percent_on_the_guest": 8}, "lowest_empty_orbital": {"eV": 0.21, "percent_on_the_guest": 24}}, "0": {"nearest_atoms_Å": {"Mo": [2.34, 2.35, 2.38], "Te": [2.54, 2.54, 2.54, 2.89, 2.91, 2.92]}, "largest_move_of_a_host_atom_Å": 0.29, "the_cell's_moment_μB": 1, "moment_on_the_guest_μB": 0.78, "highest_filled_orbital": {"eV": 0.08, "percent_on_the_guest": 13}, "lowest_empty_orbital": {"eV": 0.64, "percent_on_the_guest": 41}}, "-1": {"nearest_atoms_Å": {"Mo": [2.34, 2.34, 2.35], "Te": [2.48, 2.48, 2.48]}, "largest_move_of_a_host_atom_Å": 0.24, "the_cell's_moment_μB": 0, "highest_filled_orbital": {"eV": 0.37, "percent_on_the_guest": 34}, "lowest_empty_orbital": {"eV": 1.12, "percent_on_the_guest": 2}}}}, "HSE06": {"moments_and_shares": "Hirshfeld's and Voronoi's, in our DFT code", "by_charge": {"+1": {"nearest_atoms_Å": {"Mo": [2.34, 2.35, 2.36], "Te": [2.64, 2.65, 2.67, 2.72, 2.73, 2.81]}, "largest_move_of_a_host_atom_Å": 0.32, "the_cell's_moment_μB": 2, "moment_on_the_guest_μB": 1.79, "highest_filled_orbital": {"eV": -0.17, "percent_on_the_guest": 2}, "lowest_empty_orbital": {"eV": 0.84, "percent_on_the_guest": 10}}, "0": {"nearest_atoms_Å": {"Mo": [2.34, 2.35, 2.37], "Te": [2.54, 2.54, 2.55, 2.88, 2.91, 2.91]}, "largest_move_of_a_host_atom_Å": 0.29, "the_cell's_moment_μB": 1, "moment_on_the_guest_μB": 1.25, "highest_filled_orbital": {"eV": 0.04, "percent_on_the_guest": 6}, "lowest_empty_orbital": {"eV": 1.28, "percent_on_the_guest": 7}}, "-1": {"nearest_atoms_Å": {"Mo": [2.35, 2.35, 2.35], "Te": [2.47, 2.47, 2.47]}, "largest_move_of_a_host_atom_Å": 0.24, "the_cell's_moment_μB": 0, "highest_filled_orbital": {"eV": 0.28, "percent_on_the_guest": 19}, "lowest_empty_orbital": {"eV": 1.48, "percent_on_the_guest": 0}}}}, "DD-RSH-CAM": {"moments_and_shares": "Hirshfeld's and Voronoi's, in our DFT code", "by_charge": {"+1": {"nearest_atoms_Å": {"Mo": [2.37, 2.39, 2.39], "Te": [2.66, 2.67, 2.67, 2.78, 2.79, 2.8]}, "largest_move_of_a_host_atom_Å": 0.34, "the_cell's_moment_μB": 2, "moment_on_the_guest_μB": 2.33, "highest_filled_orbital": {"eV": -0.17, "percent_on_the_guest": 0}, "lowest_empty_orbital": {"eV": 0.73, "percent_on_the_guest": 6}}, "0": {"nearest_atoms_Å": {"Mo": [2.39, 2.4, 2.4], "Te": [2.67, 2.69, 2.71, 2.71, 2.74, 2.76]}, "largest_move_of_a_host_atom_Å": 0.36, "the_cell's_moment_μB": 3, "moment_on_the_guest_μB": 2.42, "highest_filled_orbital": {"eV": 0.2, "percent_on_the_guest": 5}, "lowest_empty_orbital": {"eV": 1.07, "percent_on_the_guest": 6}}, "-1": {"nearest_atoms_Å": {"Mo": [2.41, 2.42, 2.42], "Te": [2.69, 2.69, 2.7, 2.7, 2.72, 2.73]}, "largest_move_of_a_host_atom_Å": 0.38, "the_cell's_moment_μB": 4, "moment_on_the_guest_μB": 2.49, "highest_filled_orbital": {"eV": 0.49, "percent_on_the_guest": 6}, "lowest_empty_orbital": {"eV": 1.41, "percent_on_the_guest": 0}}}}}, "structure": {"host": {"relaxed_in": "r²SCAN+rVV10", "relaxed_by": "our DFT code", "cell": {"a": 3.542, "c": 14.181}, "sites": [["Mo", "2c", "1/3", "2/3", 0.25], ["Te", "4f", "1/3", "2/3", 0.6235]], "starting_structure": "a measured one from the Crystallography Open Database"}, "defect_in_r²SCAN+rVV10": {"supercell_vectors_Å": [[10.627, 0.0, 0.0], [5.313, 9.203, 0.0], [0.0, 0.0, 14.181]], "the_16_nearest_atoms_from_the_guest_by_charge_Å": {"+1, not settled": [["Mo", -0.03, 2.35, 0.18], ["Mo", -2.04, -1.17, 0.2], ["Mo", 2.03, -1.2, 0.16], ["Te", 0.02, -2.07, -1.6], ["Te", 1.78, 1.02, -1.62], ["Te", -1.79, 1.05, -1.59], ["Te", 1.73, 1.0, 1.9], ["Te", 0.01, -2.03, 1.91], ["Te", -1.78, 1.03, 1.92], ["Mo", 3.54, 2.05, 0.17], ["Mo", 0.0, -4.12, 0.18], ["Mo", -3.57, 2.08, 0.18], ["Te", -3.6, -2.08, -1.72], ["Te", 0.01, 4.19, -1.71], ["Te", 3.64, -2.09, -1.72], ["Te", 3.62, -2.08, 2.07]], "0": [["Mo", 0.0, 2.31, 0.38], ["Mo", 2.01, -1.16, 0.37], ["Mo", -2.03, -1.17, 0.36], ["Te", -1.82, 1.03, -1.43], ["Te", -0.01, -2.09, -1.43], ["Te", 1.81, 1.04, -1.45], ["Te", 0.0, -2.02, 2.07], ["Te", -1.75, 1.01, 2.08], ["Te", 1.75, 1.01, 2.1], ["Mo", 3.54, 2.05, 0.37], ["Mo", -3.56, 2.08, 0.38], ["Mo", 0.01, -4.13, 0.38], ["Te", -0.01, 4.17, -1.49], ["Te", 3.61, -2.1, -1.5], ["Te", -3.62, -2.1, -1.52], ["Te", 3.6, -2.08, 2.26]], "-1": [["Mo", -1.97, -1.14, 0.56], ["Mo", 0.0, 2.28, 0.55], ["Mo", 1.97, -1.15, 0.55], ["Te", 1.83, 1.06, -1.29], ["Te", 0.01, -2.11, -1.31], ["Te", -1.82, 1.07, -1.31], ["Te", 1.75, 1.01, 2.27], ["Te", -1.74, 1.02, 2.28], ["Te", 0.01, -2.02, 2.28], ["Mo", -3.55, 2.07, 0.56], ["Mo", 0.02, -4.11, 0.56], ["Mo", 3.56, 2.06, 0.55], ["Te", -3.59, -2.07, -1.31], ["Te", 3.62, -2.07, -1.31], ["Te", 0.02, 4.18, -1.3], ["Te", -3.59, -2.07, 2.45]]}}}, "notes": {"on all the methods": ["Charges from +3 to −1 were calculated, in a supercell of 54 atoms whose images lie 10.6 Å apart. There, at one mean-value k-point, away from Γ, VASP relaxed 74 defect structures with PBEsol, and then, with r²SCAN+rVV10, the best at each charge that the defect held. A relaxation stops, often at its first step in the second functional, once it is predicted to gain under 4 meV more in the first or 8 meV in the second (16 after its first step), and that gain is counted. One that runs out of steps may have up to 50 meV left. The size correction (after Kumagai and Oba) uses a static permittivity of 9 to 20 by axis. That correction takes the crystal as uniform, and served for the search's comparisons of sites, structures and spins in PBEsol and r²SCAN+rVV10, and for relaxation energies. For the formation energies and levels it was then replaced, in each functional and supercell, by a like correction for a Gaussian charge in a stack of dielectric slabs, one for each layer, with 0.5 Å of vacuum between them and the same overall permittivities. That includes a dipole across the nearest gap between layers, whose size was matched to the far atoms' potentials. None of the tests against measurements used the slabs. Of the structures in PBEsol, 40 began from random places, at charges of +2, +1, 0 and −1. Where PBEsol left other forms near the best there, the lowest few were relaxed in r²SCAN+rVV10 too. Last, four in PBEsol began from the best structure of a nearby charge. That stage found no clearly lower state that is counted. Since the first supercell's size can decide between close structures, one more of them, at a charge of +1, was relaxed in r²SCAN+rVV10 in a larger one too. No clearly lower state came of that.", "Only its likeliest places and some random ones were calculated, so a lower one may have been missed.", "A guest that takes a host atom's site, and leaves that atom between the others, can count as this defect too, but the search often misses such forms. The values aren't compared with those of the two as separate defects, which may cost less.", "Only the nearest neighbours are listed, so longer bonds may be left out.", "Every value leaves out spin–orbit coupling, which in r²SCAN+rVV10 hardly changes the host's gap.", "The host was relaxed with its symmetry kept. On a coarser k-mesh that both codes took, VASP's gap with the supercell's PAW files differs from our DFT code's in HSE06 by −0.004 eV (−0.3%), and in DD-RSH-CAM by +0.008 eV (+0.7%).", "DD-RSH-CAM's share of exact exchange comes from the electronic permittivity in r²SCAN, and wasn't made self-consistent. Fitted to the screening in the random-phase approximation on r²SCAN's bands, its inverse range is 1.32 Å⁻¹.", "The search can still miss a lower structure. In 91 settled defects of a random sample, twelve further random starting structures at each charge that they held lowered the least energy at some Fermi level by over 0.1 eV in 11, in r²SCAN's first supercell. The median of those falls was 0.4 eV (17% of the gap), and the largest 1.9 eV. Counting unstable charges too, 27 of 424 states fell by over 0.1 eV. This record's values include no such further random structures.", "To scale any error here, 0.1 eV is 8.4% of this crystal's gap in HSE06. The tests and other runs of ours that the methods' notes cite mostly used earlier builds of the programs."], "on r²SCAN+rVV10": ["Aligned by the mean electrostatic potential, HSE06's valence-band top lies 0.25 eV below r²SCAN+rVV10's, and its conduction-band bottom 0.08 eV above r²SCAN+rVV10's, whose gap is 0.86 eV with the supercell's settings. Unless it is said below, a deep level stays put while those edges move, so its depth changes by that edge's shift.", "With r²SCAN+rVV10, VASP also relaxed the states that are stable or nearly so in a larger supercell, of 114 atoms whose images lie 15.4 Å apart, and corrected them likewise. That changed their energies by −0.21 eV at +2, −0.20 eV at +1, −0.16 eV at 0 and −0.13 eV at −1. In that cell they and the perfect crystal were last relaxed with four k-points in place of one, which by itself changed their energies by up to 0.01 eV, except that a state with a trapped or a widely spread carrier kept one, and takes that change from a state without it. The results include those changes, while the structures and the relaxation that follows a capture are the first cell's. Any other charge takes the change of the nearest one that was repeated. Counting from the valence-band top, the first cell alone gave (+1/0) at 0.36 eV; (0/−1) at 0.76 eV. A still larger cell might move the formation energy by up to as much again, either way.", "At a charge of +1, with two unpaired electrons and 62% of the atoms' spin on one Co, it has 3 Mo at 2.36 Å and 6 Te at 2.61 to 2.81 Å. At a charge of 0, with one unpaired electron and 71% of the atoms' spin on one Co, it has 3 Mo at 2.34 to 2.38 Å and 3 Te at 2.54 Å. At a charge of −1, it has 3 Mo at 2.34 Å and 3 Te at 2.48 Å.", "At a charge of −1 the defect can capture a hole from the valence-band top, which frees 0.79 eV. The atoms then move, by 2.2 amu^½ Å in mass-weighted distance, and give 0.09 eV to phonons, so the emission peaks at 0.69 eV. By the forces that set off that motion, the phonons' mean energy is 20 meV, and so the Huang–Rhys factor is 4.6. That makes the band 0.10 eV wide at half its height in the cold, and 0.17 eV at 300 K. The two states' parabolas cross 1.3 eV up, which is the classical barrier to capture without light. Any error in HSE06's gap passes into these energies. Stiff modes rule the phonons' mean energy, so the Huang–Rhys factor is a lower bound. This isn't the light of a transition within Co's own d or f shells, which wasn't calculated. In our tests of an earlier version of this method in GaN, emission peaks were 0.15 to 0.9 eV too low, or 4 to 26% of its gap.", "Each layer's mean position in its plane was held, since in a supercell one defect can make whole layers slide, as it couldn't in a large crystal. Where Co has a partly filled d or f shell, its levels are less sure, since r²SCAN misplaces such a shell. The spin isn't settled, since in the first supercell, with no unpaired electrons the charge of +1 lies only about 0.07 eV higher than with two.", "At a charge of +2, where it isn't stable, the last carriers may be the band's own, which only so small a cell holds near the defect.", "The chemical potentials rest on energies at 0 K in r²SCAN+rVV10, by our DFT code, of the elements, the host and any competing phases, each relaxed within its symmetry and searched for lower magnetic states in small cells. Those phases were picked from lists of known and predicted crystals by earlier calculations and learned potentials' estimates, so one may have been missed. Unmeasured cells that seem to be only the host with a little of the guest weren't counted."], "on HSE06": ["Our DFT code then relaxed the perfect cell and ten of the defect's structures in HSE06, on the same lattice but without dispersion forces. The perfect cell's atoms moved by up to 0.02 Å, which gained 0.14 eV, and the defect's structures were given the same moves beforehand. The valence-band top and the gap of 1.21 eV are HSE06's by our DFT code for the crystal's own cell, whose atoms were relaxed likewise, but on a k-mesh and with its symmetry kept. That widened the gap by 0.02 eV.", "At each structure's end our DFT code searched for a lower electronic state, with the net spin free. The atoms were held in that search, so it can miss a state that is lower only once they have moved. At a charge of +3 it found a state 1.26 eV lower, with a net moment of 2.0 μB, which isn't counted, since a carrier is in a band or a wide orbital there, which gains too much by exchange with itself in so small a cell. At a charge of +2 the state that counts is that search's, with one unpaired electron, and lies 0.13 eV below the state with one unpaired electron from which the search began, which is part of its gain on relaxing. At a charge of +1 the state that counts is that search's, with two unpaired electrons, and lies 0.09 eV below the state with two unpaired electrons from which the search began, which is part of its gain on relaxing.", "At a charge of 0 the defect was also relaxed from the structure and spin that it has in DD-RSH-CAM, which gave no clearly lower state that it holds tightly. At a charge of −1 the defect was also relaxed from the structure and spin that it has in DD-RSH-CAM, which gave no clearly lower state that it holds tightly.", "With r²SCAN+rVV10, VASP also relaxed the states that are stable or nearly so in a larger supercell, of 114 atoms whose images lie 15.4 Å apart, and corrected them likewise. That changed their energies by −0.21 eV at +2, −0.20 eV at +1, −0.16 eV at 0 and −0.13 eV at −1. In that cell they and the perfect crystal were last relaxed with four k-points in place of one, which by itself changed their energies by up to 0.01 eV, except that a state with a trapped or a widely spread carrier kept one, and takes that change from a state without it. HSE06 wasn't run in that cell, and its energies at those charges are given the same changes. Any other charge takes the change of the nearest one that was repeated.", "As the Fermi level rises through the gap, the defect's charge goes from +1 to 0, then −1. (+1/0) lies 0.38 eV above the valence-band top and 0.83 eV below the conduction-band bottom. (0/−1) lies 1.02 eV above the valence-band top and 0.19 eV below the conduction-band bottom.", "Counting from the valence-band top, the study from r²SCAN+rVV10's energies, in HSE06's gap of 1.19 eV on r²SCAN's structure, has (+1/0) at 0.40 eV; (0/−1) at 0.79 eV.", "At a charge of +1, with two unpaired electrons and 85% of the atoms' spin on one Co, it has 3 Mo at 2.35 Å and 6 Te at 2.64 to 2.81 Å. At a charge of 0, with one unpaired electron and 63% of the atoms' spin on one Co, it has 3 Mo at 2.34 to 2.37 Å and 3 Te at 2.54 Å. At a charge of −1, it has 3 Mo at 2.35 Å and 3 Te at 2.47 Å.", "The defect's own relaxation in HSE06 gained 0.08 eV at +3, 0.16 eV at +2, 0.11 eV at +1, 0.03 eV at 0 and 0.02 eV at −1.", "At a charge of +1 the defect can capture an electron from the conduction-band bottom, which frees 0.83 eV. The atoms then move, by 2.7 amu^½ Å in mass-weighted distance, and give 0.07 eV to phonons, so the emission peaks at 0.76 eV. They relax too little within the cell for the phonons' energy to be told from noise, but by a classical estimate the band is 0.14 eV wide at half its height at 300 K. As it came, that energy is 16 meV, for a Huang–Rhys factor of 4.3, which is only for information. The two states' parabolas cross 2.1 eV up, which is the classical barrier to capture without light. Any error in HSE06's gap passes into these energies. This isn't the light of a transition within Co's own d or f shells, which wasn't calculated. With so little relaxation the barrier can't be told from noise either. This hybrid's light, as it's calculated here, wasn't checked against measurement.", "Each layer's mean position in its plane was held, since in a supercell one defect can make whole layers slide, as it couldn't in a large crystal. Where Co has a partly filled d or f shell, its levels are less sure, since its starting structures and spins come from semilocal functionals, and a hybrid too can misplace such a shell."], "on DD-RSH-CAM": ["Our DFT code then relaxed the perfect cell and nine of the defect's structures in DD-RSH-CAM, on the same lattice but without dispersion forces. The perfect cell's atoms moved by up to 0.02 Å, which gained 0.09 eV, and the defect's structures were given the same moves beforehand. The valence-band top and the gap of 1.14 eV are DD-RSH-CAM's by our DFT code for the crystal's own cell, whose atoms were relaxed likewise, but on a k-mesh and with its symmetry kept. That widened the gap by 0.01 eV. DD-RSH-CAM's share of exact exchange falls from 100% at short range to 6% at long range, which is the inverse of the crystal's electronic permittivity, and is half way between at 0.4 Å. Where a band edge is made of d levels whose shell isn't full, DD-RSH-CAM's gap can be far too wide: by 1 to 3 eV in the monoxides from MnO to NiO (Liu et al., 2020, J. Phys.: Condens. Matter 32, 015502). In our tests it is 0.7 eV too wide in TiO₂, whose shell is empty, and in LiCoO₂, whose cobalt has no moment, it is 6.5 eV where HSE06 gives 4.2.", "At each structure's end our DFT code searched for a lower electronic state, with the net spin free. The atoms were held in that search, so it can miss a state that is lower only once they have moved. At a charge of +3 it found a state 2.71 eV lower, with a net moment of 2.0 μB, which isn't counted, since a carrier is in a band or a wide orbital there, which gains too much by exchange with itself in so small a cell. At a charge of −1 the state that counts is that search's, with four unpaired electrons, and lies 1.64 eV below the state with no net spin from which the search began, which is part of its gain on relaxing.", "At a charge of −1 the defect was also relaxed from the structure and spin that it has in HSE06, which gave no clearly lower state that it holds tightly.", "With r²SCAN+rVV10, VASP also relaxed the states that are stable or nearly so in a larger supercell, of 114 atoms whose images lie 15.4 Å apart, and corrected them likewise. That changed their energies by −0.21 eV at +2, −0.20 eV at +1, −0.16 eV at 0 and −0.13 eV at −1. In that cell they and the perfect crystal were last relaxed with four k-points in place of one, which by itself changed their energies by up to 0.01 eV, except that a state with a trapped or a widely spread carrier kept one, and takes that change from a state without it. DD-RSH-CAM wasn't run in that cell, and its energies at those charges are given the same changes. Any other charge takes the change of the nearest one that was repeated.", "As the Fermi level rises through the gap, the defect's charge goes from +1 to 0, then −1. (+1/0) lies 0.44 eV above the valence-band top and 0.70 eV below the conduction-band bottom. (0/−1) lies 0.76 eV above the valence-band top and 0.38 eV below the conduction-band bottom.", "Counting from the valence-band top, the study from r²SCAN+rVV10's energies, in HSE06's gap of 1.2 eV, has (+1/0) at 0.40 eV; (0/−1) at 0.79 eV. That puts (+1/0) 0.79 eV and (0/−1) 0.40 eV below HSE06's conduction-band bottom.", "At a charge of +1, with two unpaired electrons and 55% of the atoms' spin on one Co, it has 3 Mo at 2.38 Å and 6 Te at 2.66 to 2.80 Å. At a charge of 0, with three unpaired electrons and 56% of the atoms' spin on one Co, it has 3 Mo at 2.40 Å and 6 Te at 2.67 to 2.76 Å. At a charge of −1, with four unpaired electrons and 47% of the atoms' spin on one Co, it has 3 Mo at 2.42 Å and 6 Te at 2.69 to 2.73 Å.", "The defect's own relaxation in DD-RSH-CAM gained 0.26 eV at +3, 0.13 eV at +2, 0.13 eV at +1, 0.15 eV at 0 and 1.70 eV at −1.", "At a charge of +1 the defect can capture an electron from the conduction-band bottom, which frees 0.70 eV. The atoms then move, by 1.7 amu^½ Å in mass-weighted distance, and give 0.07 eV to phonons, so the emission peaks at 0.63 eV. They relax too little within the cell for the phonons' energy to be told from noise, but by a classical estimate the band is 0.14 eV wide at half its height at 300 K. As it came, that energy is 18 meV, for a Huang–Rhys factor of 3.9, which is only for information. The two states' parabolas cross 1.4 eV up, which is the classical barrier to capture without light. Any error in DD-RSH-CAM's gap passes into these energies. This isn't the light of a transition within Co's own d or f shells, which wasn't calculated. With so little relaxation the barrier can't be told from noise either. This hybrid's light, as it's calculated here, wasn't checked against measurement. This capture's relaxation rests on one k-point in the first supercell, and has no usable check on more. ", "Each layer's mean position in its plane was held, since in a supercell one defect can make whole layers slide, as it couldn't in a large crystal. Where Co has a partly filled d or f shell, its levels are less sure, since its starting structures and spins come from semilocal functionals, and a hybrid too can misplace such a shell."]}, "run_times": ["HSE06 single point, with a search for lower states, in our DFT code, 2 runs (54 to 55 atoms): 1,317 to 1,534 s each on 8 vCPUs (Intel Xeon).", "HSE06 relaxation, with a search for lower states, in our DFT code, 11 runs (54 to 55 atoms): 498 to 10,707 s each on 8 vCPUs (AMD EPYC, Intel Xeon).", "HSE06 band edges of the host in our DFT code, 2 runs (6 atoms): 13 to 50 s each on 16 vCPUs (Intel Xeon).", "HSE06 relaxation of the host's own cell in our DFT code (6 atoms): 12 s on 8 vCPUs (AMD EPYC).", "DD-RSH-CAM single point, with a search for lower states, in our DFT code, 2 runs (54 to 55 atoms): 1,806 to 5,135 s each on 8 vCPUs (Intel Xeon).", "DD-RSH-CAM relaxation, with a search for lower states, in our DFT code, 10 runs (54 to 55 atoms): 585 to 18,089 s each on 8 vCPUs (AMD EPYC, Intel Xeon).", "DD-RSH-CAM band edges of the host in our DFT code, 2 runs (6 atoms): 21 to 59 s each on 16 vCPUs (Intel Xeon).", "DD-RSH-CAM relaxation of the host's own cell in our DFT code (6 atoms): 12 s on 8 vCPUs (AMD EPYC).", "HSE06 single point of a reference in our DFT code (2 atoms): 239 s on 8 vCPUs (AMD EPYC).", "r²SCAN+rVV10 single point, with a search for lower states, in our DFT code, 4 runs (54 to 55 atoms): 151 to 909 s each on 8 vCPUs (AMD EPYC, Intel Xeon).", "r²SCAN+rVV10 single point of a reference in our DFT code (2 atoms): 22 s on 8 vCPUs (AMD EPYC).", "G₀W₀ of the host in our DFT code (6 atoms): 17 s on 16 vCPUs (AMD EPYC).", "G₀W₀ of a doped supercell in our DFT code (55 atoms): 87 s on 16 vCPUs (AMD EPYC)."]}